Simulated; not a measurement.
{"formula": "LaGdO2Cl2", "space_group": "P4mm", "property": "refractive index and optical absorption", "method": {"name": "r²SCAN by independent particles, moved to HSE06's gap, without excitons, local fields, phonons or spin–orbit coupling", "program": "dft", "known_error": "We have no test on magnets, and in our tests on 54 other crystals with direct gaps over 1.2 eV, it missed the refractive index measured below the gap by 3% on average."}, "notes": ["In a magnet one shift for all transitions is crude, and those within an ion's own shell, which colour many such crystals, are missing. r²SCAN misplaces the f levels of La and Gd, so the transitions from or to them are unreliable.", "The remaining notes are on the crystal's structure and ground state.", "The gap in r²SCAN is typically 20 to 30% too narrow, by our tests.", "r²SCAN can choose the wrong magnetic order, or give one to a crystal that really has none."], "values": {"refractive_index_at_long_wavelengths": 1.97, "electronic_permittivity": 3.89, "refractive_index_at_589_nm": 2.0, "refractive_index_at_589_nm_by_polarisation": {"across c": 2.01, "along c": 1.98}, "birefringence_at_long_wavelengths": 0.034, "birefringence_at_589_nm": 0.036, "abbe_number": 45, "onset_of_direct_absorption_at_1_per_μm_eV": 5.91, "onset_above_band_gap_eV": 0.09, "onset_of_direct_absorption_at_10_per_μm_eV": 6.05, "direct_absorption_at_589_nm_per_μm": 0, "efficiency_of_an_ideal_solar_cell_0.5_μm_thick_by_direct_absorption_percent": 0.0}, "structure": {"cell": {"a": 4.029, "c": 6.857}, "sites": [["La", "1a", 0, 0, 0], ["Gd", "1b", 0.5, 0.5, 0.3443], ["O", "2c", 0.5, 0, 0.1828], ["Cl", "1a", 0, 0, 0.541], ["Cl", "1b", 0.5, 0.5, 0.8013]], "relaxed_in": "r²SCAN", "starting_structure": "a calculated one from the Materials Project"}, "ground_state": {"method": "r²SCAN", "program": "dft", "energy_above_hull_meV_per_atom": 13, "magnetic_order": "antiferromagnetic"}, "notes_on_the_results": {"notes": ["Every transition is moved up by 1.27 eV, which makes the least direct gap 5.81 eV, as in HSE06. That is also its band gap.", "The transition across r²SCAN's least direct gap is forbidden or nearly so: its Kane energy 2|p|²/m is under 0.01 eV. The first transition at that point whose mean Kane energy is 1 eV or more lies 1.65 eV higher.", "The polarisations' onsets lie close together: their spread, from where one reaches 1 per μm to where all do, is 0.02 eV.", "Up to 13 eV, the mean ε₂, smoothed by 0.1 eV, has peaks of 0.92 at 6.3 eV, 6.9 at 9.3 eV and 7.1 at 10.2 eV.", "The onsets share the error of HSE06's gap. In our tests on crystals other than halides to which it gave 4 to 6 eV, HSE06 missed 14 measured band gaps by 0.4 eV on average, nearly always too narrow, and 28 edges of absorption by as much, either way."]}, "run_times": {"this_property": ["HSE06 single point with band energies (12 atoms, 32 k-points, bands at 2 k-points, spin-polarised): 38 s on 16 vCPUs (Intel Xeon).", "r²SCAN single point with independent-particle optics (12 atoms, 192 k-points, 48-point k-mesh for the optics, 148 bands, k·p interpolation between the k-points, spin-polarised): 2.6 min on 4 vCPUs (Intel Xeon).", "r²SCAN single point with independent-particle optics (12 atoms, 192 k-points, 1 k-point for the optics, 75 empty bands, spin-polarised): 2.6 min on 4 vCPUs (Intel Xeon).", "Together these used 31 vCPU-minutes."]}}